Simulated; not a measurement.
{"formula": "YCu2Se3", "space_group": "C2/m", "property": "optical response and colour of a metal", "method": {"name": "r²SCAN", "program": "dft", "known_error": "In our tests on 21 metals, its reflectance near 633 nm missed the measured one by 4 percentage points in the median, but by 19 to 28 in copper, TiN and AuAl₂, and in an earlier test by 38 in VN."}, "notes": ["The spectrum is that of independent particles, without local fields or spin–orbit coupling. The free electrons' damping isn't calculated, but taken as 0.1 eV. The transitions between bands are smeared by 0.1 eV, and their lifetimes, which would smooth peaks and dips, are left out.", "A reflectance is a flat surface's at normal incidence, and the colour is that of its mirror reflection in daylight. They and ε are means over polarisations. The film is free-standing and has that mean ε, and the sunlight is AM1.5G. The sphere is far smaller than the wavelength, and a value for a range is a mean over photon energy. The dip is the lowest clear local minimum from 390 to 750 nm, and its place is only rough.", "r²SCAN puts the filled d bands of Cu too high, so any transitions from them begin too low, in a true metal by some tenths of an eV.", "The lowest plasmon is taken as the first energy at which ε₁ rises through zero with an ε₂ under 2, or under 5 if that zero is sharp. The strongest peak of energy loss can lie far higher. Over 8 eV ε₁ often grazes zero, so the plasmon can be many eV wide, and another zero could have counted. Its energy hasn't been tested against measurement."], "structure": {"cell": {"a": 20.595, "b": 3.971, "c": 6.848, "beta": 99.63}, "sites": [["Y", "4i", 0.1511, 0, 0.0038], ["Cu", "4i", 0.2091, 0, 0.4248], ["Cu", "4i", 0.4499, 0, 0.8273], ["Se", "4i", 0.0919, 0, 0.3507], ["Se", "4i", 0.2569, 0, 0.7691], ["Se", "4i", 0.4316, 0, 0.172]], "relaxed_in": "r²SCAN", "starting_structure": "a calculated one from the Alexandria database"}, "values": {"unscreened_plasma_energy_of_free_electrons_eV": 2.03, "least_unscreened_plasma_energy_over_polarisations_eV": 1.34, "polarisation_of_plasmon_and_onset": "in the direction in which the crystal conducts best", "lowest_plasmon_eV": 16.32, "interband_onset_eV": null, "reflectance_percent": {"450 nm": 28, "550 nm": 23, "633 nm": 17, "650 nm": 16}, "permittivity_at_633_nm": {"ε1": 5.4, "ε2": 1.4}, "dip_in_reflectance": {"wavelength_nm": 660, "reflectance_percent": 16}, "interband_ε2": {"0.5 eV": 22, "0.75 eV": 7.9, "1 eV": 3.1, "1.25 eV": 2.7, "1.5 eV": 2.3, "2 eV": 1.3, "3 eV": 6.7, "5 eV": 5.6}, "colour_CIELAB": {"L*": 54, "a*": -2, "b*": -9, "C*": 9}, "sunlight_absorbed_by_an_opaque_piece_percent": 72, "daylight_through_a_10_nm_film_percent": 72, "width_of_hyperbolic_range_eV": 0.0, "absorption_of_a_small_sphere_in_water_um2_per_um3": {"400 to 700 nm": 7.6, "700 to 1350 nm": 12}, "mean_interband_ε2_from_800_to_2500_nm": 5.9}, "ground_state": {"method": "r²SCAN", "program": "dft", "energy_above_hull_meV_per_atom": 90, "magnetic_order": "none"}, "notes_on_the_results": {"notes": ["The free electrons' plasma energy is 2.03 eV (2.8 along b, 1.7 at 48° from a and 1.3 at 38° from c). The plasmon is given for light polarised in the direction in which the crystal conducts best. That polarisation's ε₁ first rises through zero at 1.23 eV, but with an ε₂ of 3.3 that is too damped to count as a plasmon. With such a loss a zero counts only if its width is under a fifth of its energy, and this one's width is 0.49 eV. The lowest zero that is sharp, or has little loss, is the plasmon at 16.32 eV.", "Up to 8 eV, the mean ε₂ of the transitions between bands has a local peak of 6.7 at 3.0 eV. For light polarised in the direction in which the crystal conducts best, the ε₂ of the transitions between bands is already over 1 at 0.3 eV, the lowest energy that is looked at, so no onset is given. A clear window, in which it stays under 1 just above the plasmon, is looked for only where the plasmon lies under 5 eV.", "At 633 nm, depending on the polarisation, the reflectance runs from 12 to 20%, a contrast of 8 points.", "Between 0.5 and 5 eV, a small sphere of it in water absorbs with its most prominent peak at 1.06 eV, where its cross-section for each volume is 25 μm² per μm³ and ε is −3.7 + 2.6i for the polarisation that absorbs most. By 5 eV that cross-section has risen further, to 31. The sphere's plasmon needs ε₁ near −3.5 and a small ε₂.", "From 7.66 eV to 8 eV, the highest that is looked at, ε₁ is negative for one polarisation and positive for another, and that is the widest of several such stretches. But to count as hyperbolic it has to be larger in size than ε₂ in both, and no such range is 0.05 eV wide. Within that stretch it comes nearest at 7.94 eV, where ε is −0.88 + 6.2i at 38° from a and 0.87 + 6.0i at 28° from c."]}, "run_times": {"this_property": ["r²SCAN single point with independent-particle optics (12 atoms, 225 k-points, 186 bands, k·p interpolation between the k-points): 30 s on 16 vCPUs (AMD EPYC)."]}}